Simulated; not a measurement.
{"title": "On HfF₄(100), GeCl₄ hands one Cl to one Hf atom, and leaves with one of the surface's halogen atoms", "sort": "barrier of a ligand exchange", "process": "A model of a step in thermal atomic layer etching. Materials and reagents are varied systematically, so this pair needn't be a known or workable etch.", "equation": "F* + GeCl₄ → Cl* + GeFCl₃", "notation": "A star marks what is bound to the surface. Each gas is the one written molecule, though some would condense or form dimers, as those of Al and Ga do strongly.", "surface": "HfF₄(100). The reacting atom is one of the top Hf atoms, chosen for its low coordination. It starts with 6 F as neighbours, of which 1 F is terminal. Only paths that hand the ligand to that atom were searched.", "series": [{"series": "On fluorides and fluorinated surfaces, GeCl₄ hands one Cl to a metal atom, and leaves with one of the surface's halogen atoms", "what_changes": "the surface", "here": "HfF₄(100)"}, {"series": "On surfaces of HfF₄, GeCl₄ hands one Cl to a metal atom, and leaves with one of the surface's halogen atoms", "what_changes": "the face or the site", "here": "HfF₄(100)"}, {"series": "On HfF₄(100), a reagent hands one Cl to one Hf atom, and leaves with one of the surface's halogen atoms", "what_changes": "the reagent", "here": "GeCl₄"}, {"series": "On HfF₄(100), MCl₄ hands one Cl to one Hf atom, and leaves with one of the surface's halogen atoms", "what_changes": "the central atom M", "here": "Ge"}], "method": {"slab": "The slab was cut from the crystal, at r²SCAN+rVV10's lattice, as a stoichiometric and nonpolar one whose ending the learned potential PET-MAD chose. Both its sides were relaxed in r²SCAN+rVV10 before its lowest atoms were held. For this record DFT relaxed all but the 54 held atoms of the slab's 160 (Hf₃₂F₁₂₈), in a periodic cell of 12.51 by 12.51 Å at 104° (1.52 nm²) that is 30 Å high.", "dft": "Plane-wave PAW DFT, with a cutoff of 570 eV (around which the plane waves fade out), the Γ point alone, Gaussian smearing of 0.02 eV and a dipole correction. Each gas is one molecule in a box, at the same cutoff. Structures were converged on r²SCAN+rVV10's own forces, to 0.03 eV/Å unless a doubt says otherwise, by our optimiser, in which a learned potential only chooses the next point. Each energy is then a single point with a search for lower electronic states, magnetic ones included. The values in HSE06-D3(BJ), rev-vdW-DF2, RPBE and ωB97M-V are such single points on r²SCAN+rVV10's structures, and not those methods' own minima or saddles. RPBE has no dispersion term, so can put a state that dispersion binds, as it does a large adsorbed molecule, far too high.", "search": "Paths were searched with the potential PET-MAD (PET-MAD-S 1.6, learned from r²SCAN without spin), with D3(BJ) added. From 60 choices of reacting atoms it relaxed 221 poses with the bonds half made, tried to climb from 34 of them to saddles, and drove the bonds from 20 other starts, and found 52 paths, repeats included. The choices were of these sorts: Ge goes to a terminal F of the same Hf atom; Ge goes to a terminal F that isn't bonded to that Hf atom; Ge goes to a bridging F of the same Hf atom; Ge goes to a bridging F that isn't bonded to that Hf atom. 4 of the lowest paths were then tried in DFT. The record gives one that runs downhill from the gas if there is one, and otherwise the lowest, preferring those without side reactions. Each saddle has a negative curvature in DFT, and was followed down on both sides. A lower path, or another reaction altogether, may exist. Any barrier between the gas and the path's start wasn't searched for in DFT. Where a path's products lie above its saddle, it was ranked mostly by their energy in the potential. The potential also searched for deeper bound states, from about 30 starts in which the ligand had already passed. In r²SCAN+rVV10, none had a rise to the products over 0.1 eV above the path's largest.", "zero_point_terms": "They are harmonic, from the vibrations of 12 atoms at and around the reacting bonds, with all the others held.", "warnings": "The optimiser's points go through the program's interface for dynamics, which can warn of a trajectory's energy whenever the search jumps to an unrelated structure. A real change of electronic state at a given structure shows against its single point, and is then listed as a doubt."}, "known_errors": ["This sort missed our check against the temperatures at which chlorosilanes begin to exchange Cl for F on fluoride powders, which tests only an order. Over 14 cases, the path's highest point over the free reagent in r²SCAN+rVV10 put 16 of 22 like pairs (73%) in the measured order, where the mark was 75% and chance gives 50%. No other reagent or sort of surface was tested. Si(CH₃)₄, which doesn't react, lay above SiCl₄ on 5 of the 5 fluorides that have both values, where the mark was 5 of 6. No single step's measured barrier was found.", "A search with twice the effort and another seed led DFT to a highest saddle or a product over 0.1 eV lower in 8 of 28 repeated cases (by up to 1.19 eV), and to another sort of outcome in 3. On bare oxides alone, it found a lower one in 4 of 7. A finer k-mesh changed 14 cases' energies by 0.003 eV on average (0.4% of their mean size), and by at most 0.01.", "Molecules and crystals passed our check of the changes between like cases, against measured or tabulated enthalpies, which include the vibrations that these energies lack. r²SCAN+rVV10's mean errors, with their shares of the enthalpies' mean size, were 0.17 eV (5%) for 19 sublimations of halides, 0.10 eV (9%) for 13 gaseous dimers and adducts, 0.31 eV (33%) for 9 gas reactions that each exchange two to four F for Cl (half of it from InF₃ alone) and 0.33 eV (35%) for 4 reactions that form gaseous acetylacetonates. In the first two groups its values mostly lie above the enthalpies. On r²SCAN+rVV10's structures the four shares were 4, 8, 50 and 52% in HSE06-D3(BJ); 11, 10, 39 and 46% in rev-vdW-DF2; 43, 42, 41 and 53% in RPBE; 4, 5, 35 and 24% in ωB97M-V.", "Energies are electronic ones, extrapolated to no smearing, with no zero-point, thermal or entropy terms and no spin–orbit coupling. They hold for this slab and coverage, and the slab's size wasn't varied for this case."], "reacting_bonds": {"site_and_mechanism": "Ge goes to a terminal F of the same Hf atom", "bonds_to_form": ["Cl164–Hf30", "Ge161–F148"], "bonds_to_break": ["Ge161–Cl164"], "bonds_free_to_break_or_stay": ["F148–Hf30"]}, "outcome": "One saddle was found on the path. The step's largest rise is from the path's start to the products apart.", "values": [{"quantity": "barrier", "definition": "The energy of the saddle less that of the path's start.", "eV": {"r²SCAN+rVV10": 0.67, "HSE06-D3(BJ)": 0.7, "rev-vdW-DF2": 0.64, "RPBE": 0.67, "ωB97M-V": 0.73}, "agreement": "The slab's 4 methods with dispersion span 0.09 eV, or 13% of r²SCAN+rVV10's value.", "zero_point_term_to_add_eV": {"r²SCAN+rVV10": 0.0}}, {"quantity": "saddle's energy from the gas", "definition": "The energy of the saddle less that of the reactants apart. It's negative where the saddle lies below the gas's level.", "eV": {"r²SCAN+rVV10": 0.02, "HSE06-D3(BJ)": 0.1, "rev-vdW-DF2": 0.23, "RPBE": 1.29, "ωB97M-V": 0.07}, "agreement": "The slab's 4 methods with dispersion agree on the sign, and span 0.21 eV.", "zero_point_term_to_add_eV": {"r²SCAN+rVV10": 0.02}}, {"quantity": "reverse barrier", "definition": "The energy of the saddle less that of the path's end.", "eV": {"r²SCAN+rVV10": 0.43, "HSE06-D3(BJ)": 0.42, "rev-vdW-DF2": 0.28, "RPBE": 0.15, "ωB97M-V": 0.5}, "agreement": "The slab's 4 methods with dispersion span 0.22 eV, or 51% of r²SCAN+rVV10's value.", "zero_point_term_to_add_eV": {"r²SCAN+rVV10": -0.02}}, {"quantity": "largest rise", "definition": "Each method's own largest rise from one state to a later one, between the reactants and the products, among the states that it calculated. In r²SCAN+rVV10 it's from the path's start to the products apart.", "eV": {"r²SCAN+rVV10": 0.96, "HSE06-D3(BJ)": 0.92, "rev-vdW-DF2": 0.78, "RPBE": 1.29, "ωB97M-V": 0.98}, "agreement": "The slab's 4 methods with dispersion span 0.20 eV, or 21% of r²SCAN+rVV10's value.", "zero_point_term_to_add_eV": {"r²SCAN+rVV10": -0.02}}, {"quantity": "adsorption energy", "definition": "The energy of the path's start less that of the reactants apart. It's negative where the gas binds, before it reacts. Only places near the reacting sites were searched.", "eV": {"r²SCAN+rVV10": -0.64, "HSE06-D3(BJ)": -0.6, "rev-vdW-DF2": -0.41, "RPBE": 0.62, "ωB97M-V": -0.66}, "agreement": "The slab's 4 methods with dispersion agree on the sign, and span 0.25 eV, or 39% of r²SCAN+rVV10's value. RPBE, without dispersion, has the opposite sign to r²SCAN+rVV10.", "zero_point_term_to_add_eV": {"r²SCAN+rVV10": 0.03}}, {"quantity": "reaction energy", "definition": "The energy of the products apart less that of the reactants apart. It's negative where the step releases energy. The surface after was relaxed from this path's end, and may not be in its lowest form.", "eV": {"r²SCAN+rVV10": 0.31, "HSE06-D3(BJ)": 0.32, "rev-vdW-DF2": 0.37, "RPBE": 0.45, "ωB97M-V": 0.32}, "agreement": "The slab's 4 methods with dispersion agree on the sign, and span 0.06 eV, or 19% of r²SCAN+rVV10's value. RPBE, without dispersion, has the same sign as r²SCAN+rVV10.", "zero_point_term_to_add_eV": {"r²SCAN+rVV10": 0.0}}, {"quantity": "reaction energy before anything leaves", "definition": "The energy of the path's end less that of the reactants apart.", "eV": {"r²SCAN+rVV10": -0.41, "HSE06-D3(BJ)": -0.32, "rev-vdW-DF2": -0.05, "RPBE": 1.14, "ωB97M-V": -0.43}, "agreement": "The slab's 4 methods with dispersion agree on the sign, and span 0.38 eV, or 93% of r²SCAN+rVV10's value. RPBE, without dispersion, has the opposite sign to r²SCAN+rVV10.", "zero_point_term_to_add_eV": {"r²SCAN+rVV10": 0.04}}, {"quantity": "desorption energy of what leaves", "definition": "The energy of the products apart less that of the path's end. It includes the surface's relaxation afterwards, and no barrier to it was searched for.", "eV": {"r²SCAN+rVV10": 0.72, "HSE06-D3(BJ)": 0.64, "rev-vdW-DF2": 0.42, "RPBE": -0.69, "ωB97M-V": 0.76}, "agreement": "The slab's 4 methods with dispersion agree on the sign, and span 0.34 eV, or 47% of r²SCAN+rVV10's value. RPBE, without dispersion, has the opposite sign to r²SCAN+rVV10.", "zero_point_term_to_add_eV": {"r²SCAN+rVV10": -0.04}}], "rate_constants": {"about": "log₁₀ of rates in s⁻¹ over one saddle at one site, by harmonic transition-state theory. Each takes its method's energies, and r²SCAN+rVV10's quantum vibrations of the atoms that the zero-point terms cover, with those under 50 cm⁻¹ raised to that. The spread is that of the methods with dispersion. It isn't the whole error, since tunnelling, other paths, anharmonic motion and the other atoms' entropy are left out. None is given where a barrier is too low for the theory, or from a molecule that the method binds by under 3kT. They haven't been checked against measurements, and aren't rates of growth or etching.", "tables": [{"of": "From the gas over the saddle. It's for a free site and an ideal gas at 1 Torr, and holds while adsorbed molecules mostly desorb again. None is given where they would mostly fill the site. The products lie above this saddle, so the whole step can be far slower.", "rates": [{"celsius": 150, "log10_per_second": {"r²SCAN+rVV10": -1.0, "HSE06-D3(BJ)": -1.9, "rev-vdW-DF2": -3.4, "RPBE": -16.0, "ωB97M-V": -1.6}, "spread_in_decades": 2.4}, {"celsius": 250, "log10_per_second": {"r²SCAN+rVV10": -0.8, "HSE06-D3(BJ)": -1.5, "rev-vdW-DF2": -2.8, "RPBE": -12.9, "ωB97M-V": -1.2}, "spread_in_decades": 2.0}, {"celsius": 350, "log10_per_second": {"r²SCAN+rVV10": -0.6, "HSE06-D3(BJ)": -1.2, "rev-vdW-DF2": -2.3, "RPBE": -10.8, "ωB97M-V": -1.0}, "spread_in_decades": 1.7}]}, {"of": "From the path's start over the saddle. The molecule can desorb instead, so this doesn't rank gases by how readily they react. The products lie above this saddle, so the whole step can be far slower.", "rates": [{"celsius": 150, "log10_per_second": {"r²SCAN+rVV10": 3.9, "HSE06-D3(BJ)": 3.5, "rev-vdW-DF2": 4.3, "RPBE": null, "ωB97M-V": 3.2}, "spread_in_decades": 1.1}, {"celsius": 250, "log10_per_second": {"r²SCAN+rVV10": 5.4, "HSE06-D3(BJ)": 5.1, "rev-vdW-DF2": 5.7, "RPBE": null, "ωB97M-V": 4.8}, "spread_in_decades": 0.9}, {"celsius": 350, "log10_per_second": {"r²SCAN+rVV10": 6.4, "HSE06-D3(BJ)": 6.2, "rev-vdW-DF2": 6.7, "RPBE": null, "ωB97M-V": 5.9}, "spread_in_decades": 0.8}]}, {"of": "Backwards from the path's end over the saddle. The molecule can desorb instead, so this doesn't rank gases by how readily they react.", "rates": [{"celsius": 150, "log10_per_second": {"r²SCAN+rVV10": 7.1, "HSE06-D3(BJ)": 7.3, "rev-vdW-DF2": 9.0, "RPBE": null, "ωB97M-V": 6.3}, "spread_in_decades": 2.7}, {"celsius": 250, "log10_per_second": {"r²SCAN+rVV10": 8.1, "HSE06-D3(BJ)": 8.3, "rev-vdW-DF2": 9.6, "RPBE": null, "ωB97M-V": 7.4}, "spread_in_decades": 2.2}, {"celsius": 350, "log10_per_second": {"r²SCAN+rVV10": 8.8, "HSE06-D3(BJ)": 8.9, "rev-vdW-DF2": 10.0, "RPBE": null, "ωB97M-V": 8.2}, "spread_in_decades": 1.8}]}]}, "states": {"about": "All of these are r²SCAN+rVV10's, unless a key names another method. An atom's number is its place in the cell, and a bonded neighbour is any atom within about 1.3 times the sum of the covalent radii, which at a saddle can be a mere contact. Energies count from the surface before the step, with any arriving gas far away. An imaginary wavenumber is from DFT's curvature along a direction that the optimiser's model gave, so its size is a lower limit. A slab's gap and edges are those of the whole thin slab at its k-points, surface states and underside included, so they aren't the material's own. Where a molecule has no bound empty level, its LUMO is a state of its box. The dipole is the whole cell's, and is positive where its positive end is on top.", "in_order": [{"state": "the surface before the step", "is": "a minimum", "lengths_Å": {"F148–Hf30": 1.87}, "bonded_neighbours_Å": {"Hf30": "F148 1.87, F128 2.01, F134 2.02, F117 2.02, F139 2.04, F109 2.11", "F148": "Hf30 1.87"}, "bader_charges_e": {"Hf30": 2.91, "F148": -0.66}, "gap_eV": {"r²SCAN+rVV10": 6.04, "HSE06-D3(BJ)": 7.61}, "band_edges_from_the_vacuum_eV": {"r²SCAN+rVV10": {"highest_filled": -10.82, "lowest_empty": -4.78}, "HSE06-D3(BJ)": {"highest_filled": -11.98, "lowest_empty": -4.38}}, "dipole_e_Å": 0.0}, {"state": "the arriving gas", "is": "a molecule of GeCl₄", "lengths_Å": {"Ge161–Cl164": 2.11}, "bonded_neighbours_Å": {"Ge161": "Cl165 2.11, Cl163 2.11, Cl164 2.11, Cl162 2.11", "Cl164": "Ge161 2.11"}, "bader_charges_e": {"Ge161": 1.98, "Cl164": -0.49}, "homo_lumo_gap_eV": {"r²SCAN+rVV10": 5.29, "HSE06-D3(BJ)": 6.33}}, {"state": "the path's start", "is": "a minimum", "energy_eV": -0.64, "lengths_Å": {"Cl164–Hf30": 2.85, "Ge161–F148": 3.61, "Ge161–Cl164": 2.2, "F148–Hf30": 1.88}, "bonded_neighbours_Å": {"Hf30": "F148 1.88, F134 2.03, F128 2.05, F117 2.06, F139 2.06, F109 2.07, Cl164 2.85", "F148": "Hf30 1.88", "Ge161": "Cl162 2.09, Cl165 2.09, Cl163 2.09, Cl164 2.20", "Cl164": "Ge161 2.20, Hf30 2.85"}, "bader_charges_e": {"Hf30": 2.9, "F148": -0.68, "Ge161": 1.97, "Cl164": -0.54, "sum over the atoms from the gas": 0.1}, "gap_eV": {"r²SCAN+rVV10": 4.77, "HSE06-D3(BJ)": 5.86}, "dipole_e_Å": 0.51}, {"state": "the saddle", "is": "a saddle", "energy_eV": 0.02, "lengths_Å": {"Cl164–Hf30": 2.54, "Ge161–F148": 2.08, "Ge161–Cl164": 2.44, "F148–Hf30": 2.04}, "angles_deg": {"Ge161–Cl164–Hf30": 94, "F148–Hf30–Cl164": 71, "Cl164–Ge161–F148": 72, "Hf30–F148–Ge161": 123}, "imaginary_wavenumber_per_cm": 61, "bonded_neighbours_Å": {"Hf30": "F134 2.03, F117 2.03, F128 2.03, F148 2.04, F139 2.07, F109 2.07, Cl164 2.54", "F148": "Hf30 2.04, Ge161 2.08", "Ge161": "F148 2.08, Cl163 2.10, Cl165 2.12, Cl162 2.14, Cl164 2.44", "Cl164": "Ge161 2.44, Hf30 2.54"}, "bader_charges_e": {"Hf30": 2.9, "F148": -0.74, "Ge161": 2.02, "Cl164": -0.55}, "gap_eV": {"r²SCAN+rVV10": 3.65, "HSE06-D3(BJ)": 4.68}, "dipole_e_Å": 0.27}, {"state": "the path's end", "is": "a minimum", "energy_eV": -0.41, "lengths_Å": {"Cl164–Hf30": 2.35, "Ge161–F148": 1.82, "Ge161–Cl164": 3.52, "F148–Hf30": 2.2}, "bonded_neighbours_Å": {"Hf30": "F109 2.03, F134 2.03, F117 2.06, F128 2.06, F139 2.12, F148 2.20, Cl164 2.35", "F148": "Ge161 1.82, Hf30 2.20", "Ge161": "F148 1.82, Cl165 2.08, Cl162 2.08, Cl163 2.09", "Cl164": "Hf30 2.35"}, "bader_charges_e": {"Hf30": 2.85, "F148": -0.74, "Ge161": 2.12, "Cl164": -0.6}, "gap_eV": {"r²SCAN+rVV10": 4.29, "HSE06-D3(BJ)": 5.4}, "dipole_e_Å": 0.55}, {"state": "the surface after the step", "is": "a minimum", "lengths_Å": {"Cl164–Hf30": 2.3}, "bonded_neighbours_Å": {"Hf30": "F128 2.00, F134 2.02, F117 2.02, F139 2.04, F109 2.10, Cl164 2.30", "Cl164": "Hf30 2.30"}, "bader_charges_e": {"Hf30": 2.82, "Cl164": -0.57}, "gap_eV": {"r²SCAN+rVV10": 4.68, "HSE06-D3(BJ)": 5.77}, "band_edges_from_the_vacuum_eV": {"r²SCAN+rVV10": {"highest_filled": -9.41, "lowest_empty": -4.73}, "HSE06-D3(BJ)": {"highest_filled": -10.09, "lowest_empty": -4.32}}, "dipole_e_Å": 0.04}, {"state": "the leaving gas", "is": "a molecule of GeCl₃F", "lengths_Å": {"Ge161–F148": 1.71}, "bonded_neighbours_Å": {"F148": "Ge161 1.71", "Ge161": "F148 1.71, Cl165 2.10, Cl163 2.10, Cl162 2.10"}, "bader_charges_e": {"F148": -0.69, "Ge161": 2.17}, "homo_lumo_gap_eV": {"r²SCAN+rVV10": 5.62, "HSE06-D3(BJ)": 6.67}}]}, "structures": {"about": "Positions in Å of the reacting groups and the atoms that hold them, with the vacuum along +z. The minima and saddles are r²SCAN+rVV10's. The slab is periodic in its plane, so two bonded atoms may be printed a cell apart.", "the path's start": "Hf30 4.26 6.51 17.82; F109 5.41 5.96 16.19; F117 3.84 4.52 18.13; F128 5.78 7.86 18.07; F134 3.48 8.28 17.20; F139 2.80 6.07 16.44; F148 3.64 6.75 19.58; Ge161 6.57 5.30 21.12; Cl162 8.53 4.79 21.63; Cl163 6.05 7.24 21.72; Cl164 6.55 5.22 18.92; Cl165 5.15 3.89 21.73", "the saddle": "Hf30 4.18 6.51 17.87; F109 5.38 6.01 16.26; F117 4.05 4.49 18.03; F128 5.90 7.53 18.23; F134 3.68 8.35 17.17; F139 2.86 6.09 16.33; F148 2.38 6.74 18.81; Ge161 2.10 6.40 20.84; Cl162 2.41 5.04 22.46; Cl163 2.15 8.41 21.44; Cl164 4.49 6.21 20.37; Cl165 0.13 5.87 20.26", "the path's end": "Hf30 4.27 6.53 17.86; F109 5.42 5.94 16.30; F117 3.96 4.50 18.05; F128 5.75 7.97 17.76; F134 3.38 8.30 17.39; F139 2.85 6.08 16.36; F148 2.38 6.45 19.00; Ge161 1.77 6.13 20.68; Cl162 2.73 4.45 21.45; Cl163 2.26 7.93 21.62; Cl164 5.22 6.31 20.00; Cl165 -0.26 5.84 20.42"}, "run_times": ["search for a molecule's low forms with the learned potential OrbMol-v2, 2 runs (5 atoms): 9 to 12 s each on 8 vCPUs (AMD EPYC).", "search for the step's paths with the learned potential PET-MAD and D3(BJ) (165 atoms): 4,942 s on 16 vCPUs (Intel Xeon).", "r²SCAN+rVV10 relaxation, with the learned potential PET-MAD choosing the steps, 11 runs (160 to 165 atoms): 63 to 302 s each on 16 vCPUs (AMD EPYC, Intel Xeon).", "r²SCAN+rVV10 single point, with a search for lower electronic states, 14 runs (160 to 165 atoms): 126 to 728 s each on 16 vCPUs (AMD EPYC, Intel Xeon).", "r²SCAN+rVV10 relaxation of a molecule in the DFT code, with the learned potential PET-MAD choosing the steps, 3 runs (5 atoms): 16 to 40 s each on 8 vCPUs (AMD EPYC, Intel Xeon).", "r²SCAN+rVV10 single point of a molecule in the DFT code, with a search for lower electronic states, 5 runs (5 atoms): 28 to 315 s each on 8 vCPUs (AMD EPYC, Intel Xeon).", "r²SCAN+rVV10 search for saddles and their ends in the DFT code, with the learned potential PET-MAD choosing the steps (165 atoms): 1,481 s on 16 vCPUs (AMD EPYC).", "rev-vdW-DF2 single point of a molecule in the DFT code, with a search for lower electronic states, 4 runs (5 atoms): 21 to 61 s each on 8 vCPUs (AMD EPYC, Intel Xeon).", "RPBE single point of a molecule in the DFT code, with a search for lower electronic states, 4 runs (5 atoms): 11 to 89 s each on 8 vCPUs (AMD EPYC, Intel Xeon).", "HSE06-D3(BJ) single point of a molecule in the DFT code, with a search for lower electronic states, 2 runs (5 atoms): 38 to 199 s each on 8 vCPUs (AMD EPYC, Intel Xeon).", "ωB97M-V single point of a molecule in the DFT code, with a search for lower electronic states, 2 runs (5 atoms): 128 to 272 s each on 8 vCPUs (AMD EPYC, Intel Xeon).", "rev-vdW-DF2 single point, with a search for lower electronic states, 3 runs (160 atoms): 73 to 95 s each on 16 vCPUs (AMD EPYC).", "RPBE single point, with a search for lower electronic states, 3 runs (160 atoms): 57 to 61 s each on 16 vCPUs (AMD EPYC).", "HSE06-D3(BJ) single point, with a search for lower electronic states (160 atoms): 26 s on one H100.", "ωB97M-V single point, with a search for lower electronic states, 3 runs (160 atoms): 65 to 73 s each on one H200.", "rev-vdW-DF2 single points on 4 structures in the DFT code, with a search for lower electronic states (165 atoms): 552 s on 16 vCPUs (Intel Xeon).", "RPBE single points on 4 structures in the DFT code, with a search for lower electronic states (165 atoms): 650 s on 16 vCPUs (AMD EPYC 9755).", "HSE06-D3(BJ) single points on 4 structures in the DFT code, with a search for lower electronic states (165 atoms): 3,422 s on 16 vCPUs (AMD EPYC).", "a run of the DFT code that needed more memory (160 atoms): 2,169 s on 16 vCPUs (Intel Xeon).", "ωB97M-V single points on 4 structures in the DFT code, with a search for lower electronic states (165 atoms): 8,764 s on 32 vCPUs (AMD EPYC).", "r²SCAN+rVV10 force constants by finite differences in the DFT code, 5 runs (160 to 165 atoms): 487 to 3,307 s each on 16 vCPUs (AMD EPYC, AMD EPYC 9755, Intel Xeon).", "r²SCAN+rVV10 force constants by finite differences in the DFT code, 2 runs (5 atoms): 102 to 312 s each on 8 vCPUs (AMD EPYC, Intel Xeon).", "search for bound states with the learned potential PET-MAD and D3(BJ) (165 atoms): 626 s on 16 vCPUs (AMD EPYC).", "HSE06-D3(BJ) single point, with a search for lower electronic states, 2 runs (160 atoms): 26 to 29 s each on one H200.", "search for low forms with the learned potential PET-MAD and D3(BJ) (160 atoms): 2,476 s on 16 vCPUs (AMD EPYC).", "r²SCAN+rVV10 relaxation of a molecule in the DFT code, with the learned potential OrbMol-v2 choosing the steps, 2 runs (5 atoms): 15 to 29 s each on 16 vCPUs (AMD EPYC).", "HSE06-D3(BJ) single point of a molecule in the DFT code, with a search for lower electronic states, 2 runs (5 atoms): 8 to 9 s each on one H200.", "ωB97M-V single point of a molecule in the DFT code, with a search for lower electronic states, 2 runs (5 atoms): 12 to 21 s each on one H200."]}